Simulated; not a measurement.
{"formula": "Ru2SeS3", "space_group": "P2_1", "property": "Seebeck coefficient against doping and temperature", "of": {"carriers": "electrons"}, "method": {"name": "Boltzmann equation at a constant relaxation time, on r²SCAN's bands with spin–orbit coupling", "program": "The DFT code and BoltzTraP2 26.3.1", "known_error": "In our tests on 18 doped crystals with gaps under 1 eV in r²SCAN, it missed 76 measured coefficients by 24 μV/K in the median, and nine in ten by under 100."}, "notes": ["BoltzTraP2 interpolated the bands from 436 k-points that symmetry leaves distinct, and misses further points near the edges by about 1 meV.", "Each mass is that of one parabolic band with as many electrons and the same conductivity or Seebeck coefficient. Those are of the electrons alone, and count the undoped crystal's own among them.", "The values without an axis are for grains of all orientations side by side. In so low a symmetry the axes are the conductivity's principal ones, which are found anew at each doping and temperature.", "While one sign of carrier conducts, the coefficient depends on how the relaxation time changes with energy, and not on its length. The second set of values has scattering in proportion to the density of states, which in doped crystals missed measurements by more, nearly always falling short, and sometimes had the wrong sign.", "The highest power factor is sought among the dopings of 10¹⁷ to 10²¹ per cm³ that give the coefficient the carriers' own sign, and leave the Fermi level within 0.5 eV of the gap.", "Doping only moves the Fermi level in the static crystal's bands, which is crude at 10²¹ per cm³. Phonon drag and polarons are left out, and whether the crystal can be so doped or so heated isn't calculated."], "caution": "Some of these results are doubtful; see the notes after them.", "values": {"net_doping_per_cm3": [1e+18, 1e+19, 1e+20, 1e+21], "seebeck_coefficient_microvolt_per_K": {"300 K": [-364, -177, -52, null], "600 K": [-446, -261, -99, null], "900 K": [-308, -294, -137, null]}, "seebeck_coefficient_with_scattering_by_density_of_states_microvolt_per_K": {"300 K": [-313, -135, -28, null], "600 K": [-399, -211, -60, null], "900 K": [-333, -251, -89, null]}, "seebeck_coefficient_by_axis_microvolt_per_K": {"best conducting": {"300 K": [-363, -177, -52, null], "600 K": [-447, -260, -99, null], "900 K": [-324, -296, -137, null]}, "second": {"300 K": [-364, -177, -52, null], "600 K": [-446, -261, -99, null], "900 K": [-306, -294, -137, null]}, "third": {"300 K": [-364, -178, -52, null], "600 K": [-445, -261, -99, null], "900 K": [-294, -292, -138, null]}}, "conductivity_over_relaxation_time_1e18_per_ohm_m_s": {"300 K": [0.075, 0.74, 6.7, null], "600 K": [0.074, 0.71, 6.5, null], "900 K": [0.3, 0.75, 6.2, null]}, "conductivity_over_relaxation_time_by_axis_1e18_per_ohm_m_s": {"best conducting": {"300 K": [0.077, 0.76, 6.8, null], "600 K": [0.076, 0.73, 6.7, null], "900 K": [0.3, 0.77, 6.4, null]}, "second": {"300 K": [0.075, 0.74, 6.7, null], "600 K": [0.074, 0.71, 6.5, null], "900 K": [0.3, 0.75, 6.3, null]}, "third": {"300 K": [0.072, 0.71, 6.5, null], "600 K": [0.072, 0.68, 6.3, null], "900 K": [0.29, 0.72, 6.1, null]}}, "undoped_seebeck_coefficient_microvolt_per_K": {"600 K": -436, "900 K": -296}, "undoped_seebeck_coefficient_with_scattering_by_density_of_states_microvolt_per_K": {"600 K": -542, "900 K": -344}, "undoped_seebeck_coefficient_by_axis_microvolt_per_K": {"best conducting": {"600 K": -463, "900 K": -316}, "second": {"600 K": -434, "900 K": -294}, "third": {"600 K": -409, "900 K": -278}}, "undoped_conductivity_over_relaxation_time_1e18_per_ohm_m_s": {"600 K": 0.015, "900 K": 0.26}, "undoped_conductivity_over_relaxation_time_by_axis_1e18_per_ohm_m_s": {"best conducting": {"600 K": 0.015, "900 K": 0.27}, "second": {"600 K": 0.015, "900 K": 0.27}, "third": {"600 K": 0.015, "900 K": 0.26}}, "undoped_carriers_of_each_sign_per_cm3": {"600 K": 1.9e+17, "900 K": 3.6e+18}, "fermi_level_above_the_conduction_band_bottom_eV": {"300 K": [-0.04, 0.03, 0.2, null], "600 K": [-0.14, -0.01, 0.19, null], "900 K": [-0.15, -0.07, 0.16, null]}, "conductivity_mass_in_electron_masses": {"300 K": [0.38, 0.38, 0.42, null], "600 K": [0.4, 0.4, 0.43, null], "900 K": [0.42, 0.42, 0.45, null]}, "seebeck_mass_in_electron_masses": {"300 K": [0.36, 0.37, 0.38, null], "600 K": [0.37, 0.37, 0.38, null], "900 K": [0.38, 0.38, 0.39, null]}, "highest_power_factor_over_relaxation_time_1e10_W_per_m_K2_s": {"300 K": 2.4, "600 K": 6.7, "900 K": 12}, "doping_at_that_power_factor_per_cm3": {"300 K": 2e+19, "600 K": 5e+19, "900 K": 1e+20}, "seebeck_coefficient_at_that_power_factor_microvolt_per_K": {"300 K": -135, "600 K": -135, "900 K": -140}, "gap_of_these_bands_eV": 0.69}, "structure": {"cell": {"a": 5.72, "b": 5.721, "c": 5.724, "beta": 90.69}, "sites": [["Ru", "2a", -0.0001, 0, 0.2594], ["Ru", "2a", 0.4925, 0.5082, 0.2515], ["Se", "2a", 0.1172, 0.8889, 0.8667], ["S", "2a", 0.1155, 0.6205, 0.3681], ["S", "2a", 0.3869, 0.1188, 0.3642], ["S", "2a", 0.3878, 0.3928, 0.8591]], "relaxed_in": "r²SCAN", "starting_structure": "a calculated one from the Materials Project"}, "ground_state": {"method": "r²SCAN", "program": "dft", "energy_above_hull_meV_per_atom": 25, "magnetic_order": "none"}, "notes_on_the_results": {"notes": ["The undoped crystal's own electrons and holes change the coefficient by 10 μV/K or more up to 10¹⁹ per cm³ at 900 K, and the second set's often at heavier doping and lower temperature too. Those values hang on the gap, and on giving electrons and holes the same relaxation time. r²SCAN usually makes a gap too narrow. HSE06 gives these bands a gap of 1.45 eV.", "The bands have a gap of 0.69 eV, against a gap of 0.71 eV without spin–orbit coupling.", "Within 0.3 eV of their bottom, the conduction bands have minima at Γ (one valley).", "The undoped values hang on the gap, and the coefficient above all on the assumption that electrons and holes have the same relaxation time. At 300 K the gap is too wide for the sums to give them.", "A null Seebeck coefficient at one doping is where the Fermi level would lie over 0.5 eV beyond the gap, which wasn't calculated.", "The remaining notes are on the crystal's structure and ground state.", "At its size, the gap in r²SCAN is typically 20 to 40% too narrow, by our tests, and can be under half the real one."]}, "run_times": {"this_property": ["r²SCAN+SOC single point with band energies, 4 runs (12 atoms, 96 k-points): from 28 s (bands at 115 k-points) to 50 s (bands at 63 k-points) on 16 vCPUs, summing to 2.8 min.", "BoltzTraP2, band interpolation and Boltzmann transport (12 atoms, 26 bands, 436 irreducible k-points): 13 s on 4 vCPUs (AMD EPYC).", "BoltzTraP2, band interpolation and search for valleys (12 atoms, 26 bands, 436 irreducible k-points): 6 s on 4 vCPUs (AMD EPYC).", "Together these used 46 vCPU-minutes."]}}